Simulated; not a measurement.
{"series": "Nb_Mo in monolayer MoS₂", "what_changes": "the biaxial strain", "about": "These values are gathered from the members' own records, and the series may have further members that aren't given here. A pair of members is compared in the methods that have both. The methods disagree on it if two put it in opposite orders, each by more than any stated margin, and it's otherwise too close to tell if one is within that margin. Signs are counted likewise. A percentage is null where the mean size is within the margin. Agreement between methods doesn't show that they're right.", "quantities": [{"quantity": "the neutral defect's formation energy, with every element from its own phase, in eV", "methods_and_checks": ["Plane-wave DFT, of single defects or pairs in free-standing monolayers, in cells of 72 to 252 sites at Γ, with no spin–orbit coupling. Each charge's lowest shape and spin was searched for, and charged cells are corrected to a lone defect. HSE06, r²SCAN+rVV10 and rev-vdW-DF2 are relaxed on their own lattices. The screened hybrid, whose exact exchange follows the sheet's screening, is a single point on HSE06's structure. X_Y is X on a site of Y, v a vacancy, ad an adatom and i an interstitial. The levels missed their lab check, by about 15% of the gap against 12 that were measured on substrates, and ordered those no better than chance. HSE06's type of doping was right in 24 of 26 cases. No formation energy was checked against a measurement."], "members": [{"member": "-2%", "HSE06": -0.09, "r²SCAN+rVV10": -0.15, "rev-vdW-DF2": -0.07}, {"member": "0%", "HSE06": -0.33, "r²SCAN+rVV10": -0.38, "rev-vdW-DF2": -0.22}, {"member": "+2%", "HSE06": -0.64, "r²SCAN+rVV10": -0.73, "rev-vdW-DF2": -0.54}, {"member": "+4%", "HSE06": -0.97, "r²SCAN+rVV10": -1.05, "rev-vdW-DF2": -0.84}], "agreement": {"margin": 0.1, "all methods": {"on_each_member's_sign": {"agree": 3, "disagree": 0, "too_close_to_tell": 1}, "on_each_pair's_order": {"agree": 6, "disagree": 0}}, "r²SCAN+rVV10 against HSE06": {"on_each_member's_sign": {"agree": 3, "disagree": 0, "too_close_to_tell": 1}, "on_each_pair's_order": {"agree": 6, "disagree": 0}, "mean_difference": -0.07, "mean_absolute_difference_as_percent_of_the_mean_size": 13.8, "mean_absolute_difference_in_changes_between_members_as_percent_of_their_mean_size": 4.7}, "rev-vdW-DF2 against HSE06": {"on_each_member's_sign": {"agree": 3, "disagree": 0, "too_close_to_tell": 1}, "on_each_pair's_order": {"agree": 6, "disagree": 0}, "mean_difference": 0.09, "mean_absolute_difference_as_percent_of_the_mean_size": 17.7, "mean_absolute_difference_in_changes_between_members_as_percent_of_their_mean_size": 11.5}}}, {"quantity": "the (+1/0) level, in eV above the middle of each method's own gap", "methods_and_checks": ["Plane-wave DFT, of single defects or pairs in free-standing monolayers, in cells of 72 to 252 sites at Γ, with no spin–orbit coupling. Each charge's lowest shape and spin was searched for, and charged cells are corrected to a lone defect. HSE06, r²SCAN+rVV10 and rev-vdW-DF2 are relaxed on their own lattices. The screened hybrid, whose exact exchange follows the sheet's screening, is a single point on HSE06's structure. X_Y is X on a site of Y, v a vacancy, ad an adatom and i an interstitial. The levels missed their lab check, by about 15% of the gap against 12 that were measured on substrates, and ordered those no better than chance. HSE06's type of doping was right in 24 of 26 cases. No formation energy was checked against a measurement."], "members": [{"member": "-2%", "note": "No such level was found in or near the gap."}, {"member": "0%", "note": "HSE06's gap is 2.22 eV. At the charge +1, r²SCAN+rVV10 has another shape or spin than HSE06, and rev-vdW-DF2 starts from that.", "HSE06": -1.3, "screened hybrid": -1.25, "r²SCAN+rVV10": -1.17, "rev-vdW-DF2": -1.14}, {"member": "+2%", "note": "HSE06's gap is 1.75 eV.", "HSE06": -1.13, "screened hybrid": -1.09, "r²SCAN+rVV10": -0.92, "rev-vdW-DF2": -0.93}, {"member": "+4%", "note": "HSE06's gap is 1.29 eV.", "HSE06": -0.88, "screened hybrid": -0.84, "r²SCAN+rVV10": -0.7, "rev-vdW-DF2": -0.71}], "agreement": {"margin": 0.1, "all methods": {"on_each_member's_sign": {"agree": 3, "disagree": 0}, "on_each_pair's_order": {"agree": 3, "disagree": 0}}, "screened hybrid against HSE06": {"on_each_member's_sign": {"agree": 3, "disagree": 0}, "on_each_pair's_order": {"agree": 3, "disagree": 0}, "mean_difference": 0.0433, "mean_absolute_difference_as_percent_of_the_mean_size": 3.9, "mean_absolute_difference_in_changes_between_members_as_percent_of_their_mean_size": 2.4}, "r²SCAN+rVV10 against HSE06": {"on_each_member's_sign": {"agree": 3, "disagree": 0}, "on_each_pair's_order": {"agree": 3, "disagree": 0}, "mean_difference": 0.173, "mean_absolute_difference_as_percent_of_the_mean_size": 15.7, "mean_absolute_difference_in_changes_between_members_as_percent_of_their_mean_size": 19.0}, "rev-vdW-DF2 against HSE06": {"on_each_member's_sign": {"agree": 3, "disagree": 0}, "on_each_pair's_order": {"agree": 3, "disagree": 0}, "mean_difference": 0.177, "mean_absolute_difference_as_percent_of_the_mean_size": 16.0, "mean_absolute_difference_in_changes_between_members_as_percent_of_their_mean_size": 9.5}}}, {"quantity": "the (0/-1) level, in eV above the middle of each method's own gap", "methods_and_checks": ["Plane-wave DFT, of single defects or pairs in free-standing monolayers, in cells of 72 to 252 sites at Γ, with no spin–orbit coupling. Each charge's lowest shape and spin was searched for, and charged cells are corrected to a lone defect. HSE06, r²SCAN+rVV10 and rev-vdW-DF2 are relaxed on their own lattices. The screened hybrid, whose exact exchange follows the sheet's screening, is a single point on HSE06's structure. X_Y is X on a site of Y, v a vacancy, ad an adatom and i an interstitial. The levels missed their lab check, by about 15% of the gap against 12 that were measured on substrates, and ordered those no better than chance. HSE06's type of doping was right in 24 of 26 cases. No formation energy was checked against a measurement."], "members": [{"member": "-2%", "note": "HSE06's gap is 2.50 eV.", "HSE06": -0.66, "screened hybrid": -0.6, "r²SCAN+rVV10": -0.52, "rev-vdW-DF2": -0.43}, {"member": "0%", "note": "HSE06's gap is 2.22 eV.", "HSE06": -0.46, "screened hybrid": -0.42, "r²SCAN+rVV10": -0.35, "rev-vdW-DF2": -0.38}, {"member": "+2%", "note": "HSE06's gap is 1.75 eV.", "HSE06": -0.27, "screened hybrid": -0.25, "r²SCAN+rVV10": -0.16, "rev-vdW-DF2": -0.18}, {"member": "+4%", "note": "HSE06's gap is 1.29 eV.", "HSE06": -0.1, "screened hybrid": -0.09, "r²SCAN+rVV10": 0.01, "rev-vdW-DF2": -0.01}], "agreement": {"margin": 0.1, "all methods": {"on_each_member's_sign": {"agree": 3, "disagree": 0, "too_close_to_tell": 1}, "on_each_pair's_order": {"agree": 5, "disagree": 0, "too_close_to_tell": 1}}, "screened hybrid against HSE06": {"on_each_member's_sign": {"agree": 3, "disagree": 0, "too_close_to_tell": 1}, "on_each_pair's_order": {"agree": 6, "disagree": 0}, "mean_difference": 0.0325, "mean_absolute_difference_as_percent_of_the_mean_size": 8.7, "mean_absolute_difference_in_changes_between_members_as_percent_of_their_mean_size": 9.1}, "r²SCAN+rVV10 against HSE06": {"on_each_member's_sign": {"agree": 3, "disagree": 0, "too_close_to_tell": 1}, "on_each_pair's_order": {"agree": 6, "disagree": 0}, "mean_difference": 0.118, "mean_absolute_difference_as_percent_of_the_mean_size": 31.5, "mean_absolute_difference_in_changes_between_members_as_percent_of_their_mean_size": 4.8}, "rev-vdW-DF2 against HSE06": {"on_each_member's_sign": {"agree": 3, "disagree": 0, "too_close_to_tell": 1}, "on_each_pair's_order": {"agree": 5, "disagree": 0, "too_close_to_tell": 1}, "mean_difference": 0.123, "mean_absolute_difference_as_percent_of_the_mean_size": 32.9, "mean_absolute_difference_in_changes_between_members_as_percent_of_their_mean_size": 24.1}}}]}